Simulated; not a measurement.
{"formula": "RbSmMo2O8", "space_group": "Pbcn", "property": "point defect", "of": {"defect": "F on O's site", "site": ["O", "8d", 0.2369, 0.41, 0.6834]}, "method": {"name": "HSE06 supercell at one k-point, with the atoms held where r²SCAN left them after a search in PBEsol, and corrected for its size", "program": "VASP 6.6.1, with our DFT code for the band gap and the permittivities, and pydefect 0.10.1 for the correction"}, "notes": ["Only the nearest neighbours are listed, so longer bonds may be left out.", "In such a compound of Mo, HSE06's gap may be too wide as well as too narrow, and the levels' depths err with it.", "The remaining notes are on the crystal's structure and ground state.", "Sm is calculated as trivalent, with its 4f electrons held in the core, so their moment and levels are left out. Its PAW file is pslibrary's, regenerated with an added f projector that was set by agreement with VASP.", "Sm's empty 4f level may really lie below the conduction band, and narrow the gap.", "The gap in r²SCAN is usually too narrow, unless a real 4f level lies inside it."], "caution": "Some of these results are doubtful; see the notes after them.", "values": {"host_band_gap_eV": 5.11, "stable_charges": [1, 0], "transition_levels": [{"charges": "+1/0", "above_valence_band_eV": 3.64, "below_conduction_band_eV": 1.47}]}, "structure": {"cell": {"a": 5.142, "b": 19.161, "c": 8.147}, "sites": [["Rb", "4c", 0, 0.2282, 0.25], ["Sm", "4c", 0, 0.9945, 0.25], ["Mo", "8d", 0.0208, 0.4011, 0.5134], ["O", "8d", 0.1017, 0.3174, 0.9783], ["O", "8d", 0.2253, 0.4037, 0.3393], ["O", "8d", 0.2473, 0.4641, 0.0019], ["O", "8d", 0.2369, 0.41, 0.6834]], "relaxed_in": "r²SCAN", "starting_structure": "a measured one from the Crystallography Open Database"}, "ground_state": {"method": "r²SCAN", "program": "our DFT code", "energy_above_hull_meV_per_atom": 0, "magnetic_order_without_4f_moments": "none"}, "notes_on_the_results": {"notes": ["Charges from +1 to −1 were calculated, in a supercell of 96 atoms whose images lie 9.6 Å apart. There, at one mean-value k-point, away from Γ, VASP relaxed twelve defect structures with PBEsol, and then, with r²SCAN, the best at each charge that the defect held. A relaxation stops, often at its first step in the second functional, once it is predicted to gain under 4 meV more in the first or 8 meV in the second, and that gain is counted. One that runs out of steps may have up to 50 meV left. The size correction (after Kumagai and Oba) uses a static permittivity taken as 6.3 to 10.8 by axis. In our DFT code's perturbation theory with r²SCAN a polar vibration is too near zero in frequency to fix the permittivity, and that vibration is taken as real and very soft. Of three sites it is on the one that is lowest at a charge of +1, by 0.12 and 0.16 eV in PBEsol. Its other charges were started only there, and on another site its levels may differ. Of the four sites that O has, only three were calculated.", "VASP then ran HSE06 on three of the defect's structures and on the perfect cell, with the atoms held. Those are the states that were stable in r²SCAN or might become so, and the hybrid hasn't tested any other charge. The valence-band top is the perfect cell's highest level, moved by r²SCAN's step from its k-point to the true top, and the gap of 5.1 eV is HSE06's by our DFT code. The 4f electrons of Sm are held in the core, so any band edge, level or trapping that they would bring is left out.", "As the Fermi level rises through the gap, the defect's charge goes from +1 to 0. (+1/0) lies 3.64 eV above the valence-band top and 1.47 eV below the conduction-band bottom. No negative state was found to be stable in the gap (though the crossing (0/−1) lies only 0.23 eV inside the conduction band).", "Counting from the valence-band top, the study from r²SCAN's energies, in the same gap, has (+1/0) at 3.83 eV; (0/−1) at 4.93 eV.", "At a charge of +1, it has 1 Mo at 1.98 Å and 1 Sm at 2.42 Å, where O had 1 Mo at 1.78 Å and 1 Sm at 2.34 Å, and lies 0.4 Å off the site. At a charge of 0, with one unpaired electron and 82% of the atoms' spin on one Mo, it has 2 Mo at 2.09 to 3.01 Å, 1 Sm at 2.38 Å and 1 Rb at 3.03 Å, where O had 2 Mo at 1.78 to 2.81 Å, 1 Sm at 2.34 Å and 1 Rb at 3.02 Å.", "At a charge of −1, HSE06 leaves a force of 1.0 eV/Å, net of any in the perfect cell, on an atom of a localised state that misses being stable by 0.23 eV, so that state might gain up to some tenths of an eV by relaxing.", "The remaining notes are on the crystal's structure and ground state.", "Learned potentials relaxed some other structures of this formula and put them higher, and DFT didn't calculate them, so one may still be lower."], "on_the_method": {"known_error": "Twenty donors' levels were 0.13 eV from measured ones on average, but the eight deeper than 0.1 eV were 0.3 off and the worst 1.2."}}, "run_times": {"this_property": ["Our DFT code, r²SCAN single point (48 atoms, 12 k-points): 25 s on 4 vCPUs (Intel Xeon).", "Our DFT code, HSE06 single point with band energies (48 atoms, 8 k-points, bands at 1 k-point): 2.6 min on 32 vCPUs (Intel Xeon).", "Our DFT code, r²SCAN single point with band energies (48 atoms, 24 k-points, bands at 4 k-points): 14 s on 16 vCPUs (AMD EPYC).", "Our DFT code, r²SCAN DFPT Γ-point phonons, permittivity and Born charges with their ground state (48 atoms, 12 k-points): 37 min on 16 vCPUs (Intel Xeon).", "pydefect, finite-size charge corrections, 13 runs: 2 to 4 s each on 4 vCPUs, summing to 33 s.", "Its runs, timed or not, include those on the perfect crystal, and the semilocal search for the defect's structures."]}}